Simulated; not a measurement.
{"formula": "BN", "space_group": "P6_3/mmc", "property": "phonon spectrum", "method": {"name": "harmonic phonons by finite displacements in r²SCAN+rVV10", "program": "Our DFT code for the forces and phonopy 4.13 for the interpolation, with our own scripts for the force constants and sums", "known_error": "In our tests of r²SCAN, 11 of 136 crystals with a measured structure had an imaginary mode, and in 7 crystals whose lowest mode was at 20i to 73i cm⁻¹, VASP's lay within 9 cm⁻¹ of it."}, "notes": ["The force constants are from frozen waves at 14 distinct wavevectors, on a superlattice that is at least 14 Å across.", "The LO–TO splitting is from Born charges and ε∞ found by perturbation theory in our DFT code with r²SCAN.", "The optical frequencies at Γ are without the shift of the longitudinal modes.", "The zone's boundary is listed only where a wave doubles the cell.", "The dispersion's lines are in the reciprocal axes of the conventional cell, and run from Γ up to the wave that doubles the primitive cell. A point with * is interpolated, which is least sure for the lowest branches, and can make a real mode imaginary. At ζ = 0 the longitudinal modes have their shift for that direction.", "A negative frequency is an imaginary one.", "The remaining notes are on the crystal's structure and ground state.", "The gap in r²SCAN+rVV10 is typically 20 to 30% too narrow, by our tests."], "caution": "Some of these results are doubtful; see the notes after them.", "values": {"has_imaginary_modes": true, "most_imaginary_frequency_cm-1": -48, "most_imaginary_at": "Γ", "highest_frequency_cm-1": 1618, "optical_frequencies_at_gamma_cm-1": [-48, -48, 118, 781, 822, 1372, 1372, 1374, 1374], "highest_longitudinal_frequency_at_gamma_cm-1": 1618, "frequencies_at_zone_boundary_cm-1": {"A": [-34, -34, -34, -34, 83, 83, 824, 824, 1373, 1373, 1373, 1373], "M": [288, 333, 560, 562, 636, 648, 1177, 1179, 1268, 1270, 1304, 1327], "L": [313, 313, 561, 561, 642, 642, 1178, 1178, 1269, 1269, 1315, 1315]}, "dispersion_cm-1": {"(ζ, 0, 0)": {"ζ = 0": [-48, -48, 0, 0, 0, 118, 781, 822, 1372, 1372, 1374, 1618], "ζ = 1/8*": [9, 122, 224, 231, 375, 380, 769, 808, 1354, 1358, 1461, 1598], "ζ = 1/4*": [103, 168, 417, 417, 717, 724, 732, 768, 1313, 1317, 1492, 1541], "ζ = 3/8*": [220, 268, 522, 526, 674, 699, 1004, 1010, 1281, 1284, 1408, 1434], "ζ = 1/2": [288, 333, 560, 562, 636, 648, 1177, 1179, 1268, 1270, 1304, 1327]}, "(ζ, ζ, 0)": {"ζ = 0": [-48, -48, 0, 0, 0, 118, 781, 822, 1372, 1372, 1374, 1618], "ζ = 1/6": [132, 192, 533, 535, 716, 748, 767, 774, 1305, 1306, 1465, 1505], "ζ = 1/4*": [248, 297, 641, 660, 757, 757, 991, 995, 1280, 1281, 1331, 1347], "ζ = 1/3": [288, 342, 608, 608, 891, 891, 1078, 1078, 1189, 1205, 1287, 1287], "ζ = 1/2": [288, 333, 560, 562, 636, 648, 1177, 1179, 1268, 1270, 1304, 1327]}, "(0, 0, ζ)": {"ζ = 0": [-48, -48, 0, 0, 0, 118, 822, 825, 1372, 1372, 1374, 1374], "ζ = 1/8*": [-47, -47, -9, -9, 23, 116, 822, 825, 1372, 1372, 1373, 1373], "ζ = 1/4*": [-44, -44, -18, -18, 45, 109, 823, 825, 1372, 1372, 1373, 1373], "ζ = 3/8*": [-40, -40, -26, -26, 65, 98, 823, 824, 1373, 1373, 1373, 1373], "ζ = 1/2": [-34, -34, -34, -34, 83, 83, 824, 824, 1373, 1373, 1373, 1373]}}, "density_of_states": {"bin_width_cm-1": 100, "percent_of_modes": [2, 5, 8, 5, 3, 6, 14, 10, 4, 3, 4, 3, 14, 11, 6, 3, 0], "percent_imaginary": 0.1}, "mean_frequency_cm-1": null, "zero_point_energy_meV_per_atom": null, "vibrational_entropy_J_per_K_mol_atoms": null, "isochoric_heat_capacity_J_per_K_mol_atoms": null}, "measured": ["Measured: highest zone-centre phonon 1367 cm⁻¹ (hexagonal, AA' stacking, infrared spectroscopy).", "Measured: highest zone-centre phonon 1370 cm⁻¹ (hexagonal, Lorentz oscillator parameters from literature infrared data).", "Measured: highest zone-centre phonon 1365 cm⁻¹ (hexagonal layered (h-BN), powder, Raman spectroscopy).", "Measured on BN (cubic, F-43m): zone-centre LO phonon 1305 cm⁻¹ (zero-pressure intercept of linear pressure fit, Raman spectroscopy).", "Measured on BN (zincblende, F-43m): zone-centre LO phonon 162 meV (approximate value, Raman spectroscopy).", "Measured on BN (zinc blende, F-43m): zone-centre LO phonon 162 meV, or 1310 cm⁻¹ (approximate, Raman spectroscopy)."], "structure": {"cell": {"a": 2.499, "c": 7.006}, "sites": [["B", "2c", "1/3", "2/3", 0.25], ["N", "2b", 0, 0, 0.25]], "relaxed_in": "r²SCAN+rVV10", "starting_structure": "a calculated one from the Materials Project"}, "ground_state": {"method": "r²SCAN+rVV10", "program": "our DFT code", "energy_above_hull_meV_per_atom": 14, "magnetic_order": "none"}, "notes_on_the_results": {"notes": ["There are imaginary modes at 2 of the 14 wavevectors that were calculated. The lowest calculated mode is 48i cm⁻¹ at Γ. It has 57% of its kinetic energy on N and 43% on B, and moves the atoms mostly perpendicular to c. So the crystal would distort at 0 K, unless zero-point motion prevents it. Heat can make such a structure stable, which harmonic phonons can't show.", "The sums over the modes don't count as values, since they need every mode to be real. With every imaginary mode taken as a real one of the same size, the sums over the zone give a mean frequency of 841 cm⁻¹, a zero-point energy of 156.4 meV per atom, and at 298 K an entropy of 7.5 and a heat capacity of 9.7 J/(K·mol of atoms). The lowest gap in the spectrum runs from 1179 to 1189 cm⁻¹.", "The remaining notes are on the crystal's structure and ground state.", "The crystal lies 14 meV per atom above another structure of this formula, a measured one (COD 9008997) in space group P6_3/mmc too but with its atoms arranged differently."]}, "run_times": {"this_property": ["Our DFT code, r²SCAN+rVV10 single point, 16 runs: from 5 s (4 atoms, 432 k-points) to 12 s (12 atoms, 144 k-points) on 4 vCPUs (AMD EPYC), summing to 2.2 min.", "Our DFT code, r²SCAN+rVV10 single point, 18 runs (24 atoms, 72 k-points): 5 to 8 s each on 16 vCPUs (AMD EPYC), summing to 2.1 min.", "Our DFT code, r²SCAN DFPT permittivity and Born charges with their ground state (4 atoms, 324 k-points, further k-points of its own for the field's response): 5 s on 4 vCPUs (AMD EPYC).", "phonopy, phonon spectrum and thermal properties from given force constants (4 atoms): 2 s on 4 vCPUs (AMD EPYC).", "phonopy, phonon density of states from given force constants (4 atoms): 2 s on 4 vCPUs (AMD EPYC).", "phonopy, phonon dispersion from given force constants (4 atoms): 1 s on 4 vCPUs (AMD EPYC).", "Together these used 43 vCPU-minutes."]}}